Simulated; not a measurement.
{"formula": "Rb2PbHBr5", "space_group": "Cmc2_1", "property": "Bader charges", "method": {"name": "r²SCAN+rVV10, with Bader's analysis of the density", "program": "our DFT code", "known_error": "In our tests on over 100 crystals, our DFT code's and VASP's mean charges of an element differed by 0.01 e in the median, and by about 0.3 e at most, in perchlorates, where our DFT code's match a calculation with all the electrons."}, "notes": ["Sites are numbered by element in the order of the structure's list, and are given only where an element's atoms differ by 0.05 e or more.", "A Bader charge is not an oxidation state: in a salt it's usually smaller, and in an alloy it also counts how the atoms share the space.", "Our own script averages the atoms' charges, and gives any maximum of the density on a bond between two like atoms of a non-metal or metalloid to those atoms.", "The values leave out spin–orbit coupling.", "The remaining notes are on the crystal's structure and ground state.", "Without spin–orbit coupling, the gap in r²SCAN+rVV10 of a halide of Tl or Pb is typically about 10% too narrow.", "With spin–orbit coupling a gap in r²SCAN+rVV10 is usually too narrow, so it needn't be nearer the real one than the gap without."], "values": {"mean_charges_e": {"Rb": 0.84, "Pb": 1.2, "H": 0.22, "Br": -0.62}, "charges_of_unlike_sites_e": {"Br1": -0.72, "Br2": -0.69, "Br3": -0.7, "Br4": -0.75, "Br5": -0.24}, "mean_basin_volumes_Å3": {"Rb": 27.6, "Pb": 25.9, "H": 5.5, "Br": 41.3}}, "structure": {"cell": {"a": 4.593, "b": 19.15, "c": 13.318}, "sites": [["Rb", "4a", 0, 0.1241, 0], ["Rb", "4a", 0, 0.1325, 0.3418], ["Pb", "4a", 0, 0.1747, 0.6695], ["H", "4a", 0, 0.4801, 0.3089], ["Br", "4a", 0, 0.0205, 0.6731], ["Br", "4a", 0, 0.3104, 0.0176], ["Br", "4a", 0, 0.3142, 0.3234], ["Br", "4a", 0, 0.3328, 0.6697], ["Br", "4a", 0, 0.4961, 0.9118]], "relaxed_in": "r²SCAN+rVV10", "starting_structure": "a calculated one from the Alexandria database"}, "ground_state": {"method": "r²SCAN+rVV10", "program": "our DFT code", "energy_above_hull_meV_per_atom": 32, "magnetic_order": "none"}, "run_times": {"this_property": ["Our DFT code, r²SCAN+rVV10 single point with Bader charges (18 atoms, 80 k-points): 27 s on 16 vCPUs (Intel Xeon)."]}}